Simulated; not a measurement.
{"material": "amorphous Ba₀.₈Zr₀.₂O₁.₂ on monolayer WSe₂", "family": "amorphous insulators on monolayer channels", "design": {"channel": "WSe2", "host": "Ba", "guest": "Zr", "share": 0.2, "nitrogen": 0}, "what": "one periodic stack of amorphous Ba₀.₈Zr₀.₂O₁.₂ and monolayer WSe₂, with two interfaces", "formula": "Ba40W12Zr10H8O64Se24", "method": "A stack is periodic, with one perfect trigonal prismatic sheet of 12 formula units between the two faces of a film of the insulator. The film was melted and quenched alone by the learned potential PET-MAD, with every mass set to 25 u, and four hydrogens on each face, which extra anions balance (two H₂O in an oxide). Restraints kept it within 21 Å, the anions apart, and each hydrogen on an anion near its face. That potential, with D3's dispersion, laid the sheet on the film and set the stack's height. Then r²SCAN+rVV10 relaxed its atoms for up to about eight steps at Γ, and r²SCAN at one other k-point lined up the sheet and the film's middle by the potentials at their atoms. The insulator's edges are medians over 6 cells of the glass alone, which PET-MAD quenched and r²SCAN relaxed. They are from PBE0 with 1/ε∞ of exact exchange, in one snapshot of PET-MAD's zero-point and 300 K vibrations. The sheet is cut from the 2H crystal, as r²SCAN+rVV10 relaxes that. Its edges are the free sheet's in HSE06, each moved as spin–orbit coupling moves r²SCAN's. The code is our DFT code, but for the crystal, the spin–orbit shifts and the glass's ε∞, which are VASP's.", "check_against_measurements": {"summary": "This method failed its check, against 20 barriers for holes by photoemission on MoS₂ and WS₂ of one or more layers. A change of insulator was 1.31 eV off (root mean square), where 0.5 was allowed and predicting no change gives 1.28. The values were 1.0 eV off, and the worst, one each of TiO₂ and ZnO, 2.5 eV. Three changes of channel on silica were 0.95 eV off, against 0.57. Six conduction edges by internal photoemission were from 0.4 eV too low to 1.4 eV too high. These figures are from before hydrogen was tethered to the anions in the melt. The channel's gap, which the barrier for electrons subtracts, is unchecked, as are the density, the permittivity and the bonds.", "properties": {}}, "caveats": ["The barriers rest on the dipoles of the film's faces, which the potential and the assumed amount of hydrogen set, and the standard errors leave that out. The potential feels no long-range field, and nothing keeps a film unpolarised. So a stack's barriers are for the film's middle, between faces whose own can differ by 2 eV. An insulator that is grown on a sheet may meet it quite differently, and its screening of the sheet's gap isn't included.", "A stack has a gap if r²SCAN gives it over 0.3 eV at its one k-point. The others are averaged in, and the mean is unsound if they are the majority.", "By our own rule, a cell is partly crystallised if its cations' strongest Bragg peak is over half a perfect crystal's. Glassy ones have 0.15 to 0.4 of it, and some lie between.", "The hybrid's gaps of these glasses can miss those of real films by about 2 eV either way. Silica's is 9.9 eV against a measured 8.9 (Afanas'ev and Stesmans, 2000).", "The quick quench leaves defects in some films, such as molecules of water, or silicon with under four anions."], "this_stack": {"electron_barrier_ev": 2.993, "hole_barrier_ev": -0.551, "r2scan_gap_at_one_k_point_ev": 0.189}, "mean_of_all_stacks": {"electron_barrier_ev": 2.661, "hole_barrier_ev": -0.219, "percent_with_a_gap": 62.5}, "partly_crystallised": false, "strongest_bragg_peak_of_the_cations": 0.349, "closest_pair_across_without_hydrogen": {"atoms": "Se–O", "angstrom": 3.01}, "hydrogens_on_no_anion": 0, "oxygens_with_two_or_more_hydrogens": 0, "quench_ps": 15.3, "structure_from_learned_potential": {"lattice_angstrom": [[11.424, 0.0, 0.0], [-5.712, 9.894, 0.0], [0.0, 0.0, 28.495]], "sites_fractional": [["W", 0.1707, 0.6495, 0.0489], ["Se", 0.8395, 0.3183, 0.9921], ["Se", 0.8388, 0.3182, 0.1076], ["W", 0.3411, 0.989, 0.0486], ["Se", 0.0046, 0.6511, 0.9911], ["Se", 0.0069, 0.6536, 0.1073], ["W", 0.1731, 0.153, 0.0495], ["Se", 0.8393, 0.8188, 0.9907], ["Se", 0.8405, 0.8201, 0.1075], ["W", 0.3391, 0.4853, 0.0497], ["Se", 0.0065, 0.1523, 0.991], ["Se", 0.006, 0.1513, 0.1079], ["W", 0.5091, 0.82, 0.0486], ["Se", 0.1715, 0.4832, 0.991], ["Se", 0.1729, 0.4857, 0.1079], ["W", 0.507, 0.3186, 0.0499], ["Se", 0.1728, 0.9875, 0.9908], ["Se", 0.1727, 0.9847, 0.1068], ["W", 0.6746, 0.6525, 0.0499], ["Se", 0.3405, 0.3194, 0.9917], ["Se", 0.3397, 0.319, 0.1079], ["W", 0.8391, 0.9856, 0.0492], ["Se", 0.5084, 0.651, 0.9919], ["Se", 0.5066, 0.6529, 0.1073], ["W", 0.6711, 0.1512, 0.0495], ["Se", 0.3392, 0.8193, 0.991], ["Se", 0.3397, 0.8179, 0.1045], ["W", 0.8393, 0.4858, 0.05], ["Se", 0.5075, 0.1544, 0.9904], ["Se", 0.5053, 0.1512, 0.1081], ["W", 0.0056, 0.8192, 0.0488], ["Se", 0.6736, 0.4854, 0.9914], ["Se", 0.673, 0.4857, 0.1084], ["W", 0.0067, 0.3185, 0.0499], ["Se", 0.674, 0.987, 0.9903], ["Se", 0.6723, 0.985, 0.1077], ["Ba", 0.5175, 0.9627, 0.7357], ["Ba", 0.5965, 0.7416, 0.2821], ["Zr", 0.9, 0.7286, 0.3555], ["Ba", 0.5134, 0.7342, 0.6368], ["Zr", 0.7115, 0.1637, 0.6093], ["O", 0.4, 0.6844, 0.2203], ["O", 0.6821, 0.1761, 0.6823], ["O", 0.9697, 0.618, 0.6191], ["O", 0.2936, 0.2021, 0.8659], ["O", 0.7544, 0.2688, 0.2883], ["O", 0.4274, 0.4875, 0.5783], ["Ba", 0.8335, 0.9038, 0.76], ["O", 0.7657, 0.7936, 0.5993], ["O", 0.5769, 0.102, 0.8344], ["Ba", 0.2553, 0.0603, 0.3133], ["O", 0.6574, 0.3707, 0.4244], ["O", 0.1078, 0.7792, 0.2416], ["Ba", 0.1084, 0.9632, 0.4422], ["O", 0.2461, 0.6762, 0.6006], ["O", 0.2489, 0.1941, 0.3936], ["Ba", 0.669, 0.5444, 0.5826], ["Ba", 0.4146, 0.5904, 0.5017], ["O", 0.2799, 0.7911, 0.6964], ["Ba", 0.602, 0.4195, 0.3036], ["O", 0.3589, 0.6528, 0.8963], ["O", 0.5044, 0.1813, 0.2535], ["Ba", 0.0109, 0.4699, 0.5634], ["O", 0.2574, 0.0807, 0.2159], ["O", 0.3891, 0.9232, 0.3049], ["O", 0.3882, 0.1441, 0.7677], ["Zr", 0.8743, 0.2042, 0.7063], ["Zr", 0.5284, 0.5888, 0.7481], ["O", 0.6621, 0.0493, 0.3619], ["Ba", 0.3716, 0.8801, 0.5412], ["O", 0.4697, 0.4411, 0.4442], ["Ba", 0.6602, 0.2513, 0.4998], ["Ba", 0.9826, 0.9109, 0.2293], ["O", 0.7868, 0.511, 0.5082], ["Ba", 0.3482, 0.8988, 0.2151], ["Ba", 0.7672, 0.9427, 0.534], ["O", 0.3712, 0.4638, 0.7899], ["O", 0.5979, 0.7825, 0.7229], ["O", 0.1095, 0.8396, 0.3624], ["O", 0.9603, 0.3861, 0.7321], ["Zr", 0.1399, 0.9958, 0.8777], ["O", 0.2841, 0.9646, 0.8553], ["Ba", 0.1801, 0.6767, 0.3121], ["Ba", 0.1443, 0.6702, 0.8697], ["O", 0.0379, 0.9783, 0.821], ["O", 0.6541, 0.9915, 0.2571], ["O", 0.5937, 0.3636, 0.8521], ["O", 0.2034, 0.9197, 0.5977], ["Zr", 0.4397, 0.156, 0.8335], ["Ba", 0.1743, 0.8686, 0.7639], ["Ba", 0.8723, 0.5601, 0.7084], ["Ba", 0.5366, 0.8573, 0.8487], ["O", 0.0391, 0.8164, 0.6895], ["Ba", 0.4823, 0.2617, 0.6835], ["O", 0.085, 0.3815, 0.8318], ["Ba", 0.671, 0.8421, 0.4137], ["O", 0.0385, 0.146, 0.2585], ["Zr", 0.5888, 0.0803, 0.3007], ["O", 0.8886, 0.5716, 0.3222], ["O", 0.0306, 0.8118, 0.901], ["Ba", 0.4184, 0.929, 0.408], ["O", 0.6845, 0.695, 0.4886], ["Ba", 0.4307, 0.4721, 0.8713], ["O", 0.0623, 0.0449, 0.5321], ["Ba", 0.8737, 0.2045, 0.2257], ["Zr", 0.1589, 0.767, 0.6407], ["O", 0.6, 0.2518, 0.5913], ["Zr", 0.4403, 0.2596, 0.4176], ["O", 0.1709, 0.8014, 0.4894], ["Ba", 0.1776, 0.2276, 0.7797], ["O", 0.9071, 0.0051, 0.4262], ["O", 0.9093, 0.2246, 0.635], ["Ba", 0.2455, 0.3996, 0.2339], ["O", 0.4837, 0.1887, 0.3576], ["O", 0.8177, 0.2085, 0.5454], ["Zr", 0.7108, 0.5655, 0.4483], ["Ba", 0.2257, 0.3903, 0.6334], ["O", 0.8699, 0.4665, 0.888], ["Ba", 0.3068, 0.166, 0.5593], ["O", 0.2679, 0.2031, 0.6431], ["Ba", 0.0456, 0.2296, 0.4713], ["O", 0.7272, 0.639, 0.2324], ["O", 0.0657, 0.4512, 0.2512], ["O", 0.7705, 0.0856, 0.7634], ["O", 0.5415, 0.8833, 0.4799], ["Ba", 0.822, 0.3409, 0.3695], ["Ba", 0.0941, 0.6032, 0.4379], ["Ba", 0.918, 0.5426, 0.2316], ["O", 0.9972, 0.1229, 0.7134], ["O", 0.978, 0.6362, 0.7934], ["Ba", 0.9355, 0.1073, 0.3428], ["O", 0.8735, 0.8569, 0.3143], ["O", 0.3394, 0.7762, 0.8013], ["O", 0.693, 0.6314, 0.3775], ["Ba", 0.8243, 0.6531, 0.8513], ["O", 0.0322, 0.3387, 0.392], ["O", 0.1559, 0.4741, 0.4973], ["O", 0.5991, 0.9708, 0.5983], ["Ba", 0.0141, 0.9922, 0.6399], ["Ba", 0.2144, 0.5674, 0.7535], ["Ba", 0.9772, 0.7787, 0.5397], ["O", 0.3768, 0.5301, 0.6974], ["O", 0.4014, 0.1276, 0.4686], ["O", 0.6318, 0.6851, 0.8126], ["Ba", 0.8272, 0.309, 0.8157], ["O", 0.9078, 0.69, 0.4281], ["O", 0.4161, 0.4801, 0.2985], ["Ba", 0.2979, 0.4537, 0.3766], ["O", 0.3144, 0.6822, 0.3891], ["O", 0.629, 0.5056, 0.7196], ["H", 0.4228, 0.1582, 0.2354], ["H", 0.4384, 0.6951, 0.1894], ["H", 0.2674, 0.1361, 0.1891], ["H", 0.6813, 0.6048, 0.2029], ["H", 0.6597, 0.3697, 0.875], ["H", 0.3654, 0.6586, 0.9299], ["H", 0.8611, 0.4394, 0.9203], ["H", 0.0966, 0.369, 0.8645]]}, "structure_after_r2scan": {"lattice_angstrom": [[11.424, 0.0, 0.0], [-5.712, 9.894, 0.0], [0.0, 0.0, 28.495]], "sites_fractional": [["W", 0.1969, 0.6382, 0.0511], ["Se", 0.8647, 0.3051, 0.9934], ["Se", 0.8656, 0.3072, 0.1095], ["W", 0.3651, 0.9755, 0.0514], ["Se", 0.0321, 0.641, 0.9921], ["Se", 0.033, 0.6414, 0.1099], ["W", 0.1987, 0.1392, 0.0515], ["Se", 0.865, 0.8056, 0.9923], ["Se", 0.8669, 0.8067, 0.1103], ["W", 0.3648, 0.4728, 0.0518], ["Se", 0.0319, 0.1386, 0.9926], ["Se", 0.0318, 0.139, 0.1103], ["W", 0.5332, 0.8066, 0.0514], ["Se", 0.1979, 0.4716, 0.9926], ["Se", 0.198, 0.4729, 0.1103], ["W", 0.5318, 0.306, 0.0519], ["Se", 0.1989, 0.9739, 0.992], ["Se", 0.1968, 0.9723, 0.1098], ["W", 0.6994, 0.6403, 0.0521], ["Se", 0.3657, 0.3064, 0.9931], ["Se", 0.3647, 0.306, 0.1106], ["W", 0.865, 0.9721, 0.0514], ["Se", 0.5335, 0.6394, 0.9934], ["Se", 0.5316, 0.6396, 0.1105], ["W", 0.6969, 0.1384, 0.0516], ["Se", 0.3653, 0.8085, 0.9933], ["Se", 0.3649, 0.8057, 0.1087], ["W", 0.8662, 0.4748, 0.0511], ["Se", 0.5319, 0.1408, 0.9926], ["Se", 0.5316, 0.1398, 0.1108], ["W", 0.0323, 0.807, 0.0507], ["Se", 0.6981, 0.4735, 0.9929], ["Se", 0.6991, 0.4731, 0.1103], ["W", 0.0329, 0.3059, 0.0514], ["Se", 0.6986, 0.9729, 0.9926], ["Se", 0.6986, 0.9724, 0.1104], ["Ba", 0.5225, 0.9618, 0.7295], ["Ba", 0.5465, 0.7625, 0.2843], ["Zr", 0.8642, 0.7456, 0.3539], ["Ba", 0.5091, 0.7193, 0.6368], ["Zr", 0.714, 0.1591, 0.6047], ["O", 0.3459, 0.6843, 0.2212], ["O", 0.6807, 0.1723, 0.6776], ["O", 0.9723, 0.6195, 0.6179], ["O", 0.3124, 0.2123, 0.8686], ["O", 0.7161, 0.2644, 0.2926], ["O", 0.4312, 0.4674, 0.5831], ["Ba", 0.8462, 0.9153, 0.7525], ["O", 0.7667, 0.7844, 0.6014], ["O", 0.5892, 0.1024, 0.8426], ["Ba", 0.2404, 0.1067, 0.3124], ["O", 0.6593, 0.3718, 0.4194], ["O", 0.0729, 0.7791, 0.2278], ["Ba", 0.0969, 0.9672, 0.4382], ["O", 0.2512, 0.6781, 0.5981], ["O", 0.2493, 0.2079, 0.3981], ["Ba", 0.6832, 0.5421, 0.5789], ["Ba", 0.4114, 0.5766, 0.5086], ["O", 0.282, 0.7823, 0.6944], ["Ba", 0.5747, 0.4402, 0.3035], ["O", 0.3761, 0.659, 0.896], ["O", 0.4729, 0.2099, 0.2507], ["Ba", 0.0139, 0.4607, 0.5685], ["O", 0.2111, 0.0866, 0.2123], ["O", 0.3417, 0.9426, 0.3016], ["O", 0.4167, 0.1536, 0.7686], ["Zr", 0.8754, 0.2167, 0.7029], ["Zr", 0.5379, 0.592, 0.7492], ["O", 0.6088, 0.0059, 0.3563], ["Ba", 0.3807, 0.8906, 0.5419], ["O", 0.4782, 0.4411, 0.4499], ["Ba", 0.6747, 0.2481, 0.4919], ["Ba", 0.9437, 0.9082, 0.2386], ["O", 0.8064, 0.5072, 0.5032], ["Ba", 0.3269, 0.9259, 0.2138], ["Ba", 0.7575, 0.9198, 0.5338], ["O", 0.3858, 0.4744, 0.7944], ["O", 0.5966, 0.7801, 0.7231], ["O", 0.0665, 0.8805, 0.3497], ["O", 0.9528, 0.3909, 0.7345], ["Zr", 0.1487, 0.0179, 0.8696], ["O", 0.2862, 0.97, 0.8526], ["Ba", 0.1424, 0.7067, 0.3105], ["Ba", 0.1686, 0.6986, 0.8681], ["O", 0.0609, 0.9999, 0.81], ["O", 0.589, 0.999, 0.2513], ["O", 0.6111, 0.3679, 0.8546], ["O", 0.2028, 0.9155, 0.5959], ["Zr", 0.4565, 0.1595, 0.8353], ["Ba", 0.1942, 0.8849, 0.7597], ["Ba", 0.8837, 0.573, 0.7097], ["Ba", 0.5539, 0.8575, 0.8425], ["O", 0.0478, 0.8211, 0.688], ["Ba", 0.5023, 0.2707, 0.6807], ["O", 0.0913, 0.3548, 0.8232], ["Ba", 0.6419, 0.8243, 0.4136], ["O", 0.9959, 0.1512, 0.2626], ["Zr", 0.5452, 0.0871, 0.3061], ["O", 0.8587, 0.6068, 0.3114], ["O", 0.0294, 0.8521, 0.9046], ["Ba", 0.3862, 0.9124, 0.4133], ["O", 0.6902, 0.6832, 0.4944], ["Ba", 0.4518, 0.4777, 0.8721], ["O", 0.0621, 0.0419, 0.5323], ["Ba", 0.822, 0.1996, 0.2296], ["Zr", 0.1623, 0.7643, 0.6389], ["O", 0.5994, 0.2376, 0.5833], ["Zr", 0.4418, 0.2651, 0.4186], ["O", 0.1832, 0.8159, 0.4832], ["Ba", 0.2102, 0.242, 0.7646], ["O", 0.8823, 0.9867, 0.4257], ["O", 0.9164, 0.2641, 0.632], ["Ba", 0.1932, 0.411, 0.2446], ["O", 0.4706, 0.1913, 0.3553], ["O", 0.8184, 0.1901, 0.5415], ["Zr", 0.7109, 0.5617, 0.4482], ["Ba", 0.2242, 0.3714, 0.6371], ["O", 0.8966, 0.481, 0.8891], ["Ba", 0.3183, 0.1736, 0.5581], ["O", 0.276, 0.1922, 0.6482], ["Ba", 0.0138, 0.2129, 0.4778], ["O", 0.686, 0.6543, 0.2318], ["O", 0.0108, 0.4573, 0.2631], ["O", 0.7735, 0.0889, 0.759], ["O", 0.5189, 0.8517, 0.4813], ["Ba", 0.8426, 0.3975, 0.3587], ["Ba", 0.0708, 0.5856, 0.4468], ["Ba", 0.8817, 0.5519, 0.2254], ["O", 0.0046, 0.143, 0.7044], ["O", 0.007, 0.6598, 0.7957], ["Ba", 0.8862, 0.1045, 0.3478], ["O", 0.7993, 0.8543, 0.3173], ["O", 0.3487, 0.7815, 0.8009], ["O", 0.6692, 0.6252, 0.3819], ["Ba", 0.841, 0.661, 0.8504], ["O", 0.9973, 0.3299, 0.3984], ["O", 0.1582, 0.4596, 0.4984], ["O", 0.6067, 0.9621, 0.5991], ["Ba", 0.019, 0.9852, 0.6355], ["Ba", 0.217, 0.5686, 0.7543], ["Ba", 0.991, 0.7813, 0.537], ["O", 0.3745, 0.5125, 0.7015], ["O", 0.4115, 0.1334, 0.4686], ["O", 0.6546, 0.693, 0.8109], ["Ba", 0.8434, 0.2999, 0.8186], ["O", 0.9028, 0.6861, 0.4207], ["O", 0.3727, 0.4778, 0.3046], ["Ba", 0.265, 0.4513, 0.386], ["O", 0.2586, 0.6745, 0.3844], ["O", 0.6387, 0.5115, 0.7199], ["H", 0.3962, 0.1888, 0.2305], ["H", 0.388, 0.6986, 0.1908], ["H", 0.2037, 0.1579, 0.1971], ["H", 0.6338, 0.623, 0.2029], ["H", 0.6824, 0.3756, 0.8752], ["H", 0.3771, 0.6618, 0.9299], ["H", 0.8889, 0.444, 0.92], ["H", 0.1438, 0.3663, 0.8511]]}, "definitions": "The barrier for holes is the channel's valence edge less the insulator's, and that for electrons is the insulator's conduction edge less the channel's. By our own rule, the glass's valence edge passes over one filled level for every 20 anions, which in oxides usually puts it 0.2 to 0.7 eV under the highest, and with nitrogen can put it further. Its conduction edge passes over up to as many empty levels that are spread over fewer than ten atoms.", "run_times": ["r²SCAN and HSE06 on the channel in our DFT code, 2 runs (3 to 12 atoms): 24 to 45 s each on 16 vCPUs (AMD EPYC, Intel Xeon).", "melt, quench and vibrations of the glass with PET-MAD, 6 runs (88 atoms): 732 to 1,873 s each on 4 vCPUs (AMD EPYC, Intel Xeon).", "r²SCAN relaxation of the glass in our DFT code, 6 runs (88 atoms): 224 to 3,549 s each on 16 vCPUs (AMD EPYC, Intel Xeon).", "levels of the glass in our DFT code, once with HSE06 and twice with dielectric-dependent PBE0, 6 runs (88 atoms): 292 to 3,812 s each on 16 vCPUs (AMD EPYC, Intel Xeon).", "melt and quench of the film with PET-MAD, 16 runs (122 atoms): 1,256 to 3,727 s each on 4 vCPUs (AMD EPYC).", "relaxation of the sheet on the film with PET-MAD and D3, 16 runs (158 atoms): 261 to 761 s each on 4 vCPUs (AMD EPYC, Intel Xeon).", "r²SCAN+rVV10 relaxation of the stack in our DFT code, 16 runs (158 atoms): 106 to 368 s each on 16 vCPUs (AMD EPYC, Intel Xeon)."]}